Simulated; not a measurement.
{"property": "core-level binding energies and their shifts (XPS)", "surface": "bare GaAs(110)", "species": "MeOH (methanol), adsorbed whole. Its O is bonded to 1 Ga of the surface.", "structure_from": "r²SCAN+rVV10 in our DFT code relaxed it, after a search with a learned potential. It's the lowest structure found in which the adsorbate stays whole, and its reactions, which may lead lower, weren't searched for. In that functional it lies at -1.04 eV from the clean slab and the free adsorbate.", "series": ["Core levels after adsorption of water and the alcohols, ROH, on bare GaAs(110), changing the group R", "Core levels after adsorption of MeOH on the bare (110) faces of zinc-blende semiconductors, changing the compound"], "slab": "The slab was cut from the bulk crystal, with 5 atomic layers and a bare, relaxed back. The lowest 2 are held. Here its cell has 30 Ga, 30 As, C, O and 4 H in all, on 1.35 nm², which makes 0.74 of the added species per nm².", "definition": "A binding energy is the energy that takes one electron out of that atom's core shell, with the other electrons relaxed and the nuclei held, as in the main line of an X-ray photoelectron spectrum (XPS). It counts from the clean face's vacuum level, with the substrate's own lines held where they are on the clean face, as spectra are aligned in practice. A measured spectrum counts from the sample's Fermi level, and so lies several eV lower, so it's the distances between the lines here, the substrate's included, that compare with one. A shift is this line less the other, so that a positive one is a higher binding energy. Its initial-state part is the change in the depth of the shell's Kohn–Sham level without a hole, and its final-state part is the rest, which is negative where the hole is better screened. Satellites, multiplets and vibrations are left out.", "method": "Plane-wave PAW DFT in VASP 6.6.1, in r²SCAN, HSE06 and PBEsol, all on that one structure, with a cutoff of 450 eV, real-space projectors, Gaussian smearing of 0.05 eV, a shifted 2×2 mesh, and the Coulomb kernel cut off across the vacuum. The PAW files are Ga_d, As_GW, C, O and H. Each energy is the difference of two self-consistent total energies, with and without the hole (ΔSCF). The hole is spherical and has no spin, and the rest of the core is frozen. The runs have no spin. The electron leaves the slab. Our own classical correction turns the thin slab, with a hole in every cell, into a thick solid with one hole. It treats the hole as a charge in a layered dielectric (after Komsa and Pasquarello, Phys. Rev. Lett. 110, 095505, 2013), whose permittivity is the slab's own answer to a field in r²SCAN. With a hole the bands' fillings are held, with few or no empty bands, so VASP's warnings of too few bands and of their order are expected. The energy is minimised until a step gains under 3 meV, or for at most 16 steps (twice, if those still gain over 30), in PBEsol from the ground state's orbitals, and then in each other functional from the last one's. That aims at the state which grows out of the ground state, though where the hole pulls an empty level down, electrons can drift into it. HSE06 took one point of that mesh, plus r²SCAN's change from there to the whole mesh. Charges are Bader's, from critic2, and count the hole's own. They're only a rough guide to a shift, since a hole makes its atom's basin swell, and the border between two atoms of one element moves easily. So a species' gain of Bader electrons overstates what the hole draws from the slab, most of all where its atom is bonded to the surface. A bond here is a distance within about 0.4 Å of the sum of two covalent radii.", "scale": "The calculation gives only differences, so each functional is made to match one measured line of each element, which no shift depends on: O 1s at 539.9 eV in H2O gas (as given by Ozaki et al., 2016); C 1s at 290.84 eV in CH4 gas (as given by Wang and Chong, 2025); Ga 2p3/2 at 1116.4 eV from the Fermi level in gallium (as given by the X-Ray Data Booklet), with HSE06 made to match r²SCAN on GaMe3 gas instead; As 3d5/2 at 41.7 eV from the Fermi level in arsenic (as given by the X-Ray Data Booklet), with HSE06 made to match r²SCAN on AsH3 gas instead. ", "known_errors": "Our lab check was on bare and ended faces of Si, Ge, diamond and SiC, small organic molecules on Si and Ge, and bare III–V faces. r²SCAN missed 31 measured shifts between two lines of one element in one sample by 0.12 eV on average, or 25% of their mean size (HSE06 by 0.12 eV and PBEsol by 0.14 eV), and by 0.6 at most, and had the right sign in 24 of the 25 of 0.2 eV or more. It missed 6 distances between lines of unlike elements by 0.17 eV on average, or 0.06% (HSE06 by 0.16 eV and PBEsol by 0.24 eV), and by 0.3 at most. In a change of those from one species or surface to another it missed by 0.23 eV, or 25% of the changes' mean size. That met our own marks. It had no case like this one, with such a species on this sort of substrate, so these values' errors may be larger. The scale of Ga and As is set in a metallic crystal, and carries over to other materials less well. On such scales r²SCAN's binding energies of gases were off from measurements by -0.1 to +0.1 eV for Sn, -1.2 to -0.3 eV for Ti, -1.1 to -0.3 eV for Cr, +0.3 to +0.4 eV for Fe and +0.2 to +0.9 eV for Co (at most 0.3%), and no other element was tested. A distance between such a line and another element's has that error too, and shifts between like compounds should be surer. On the molecules by which we chose the PAW files, r²SCAN's shifts differed on average from those of all-electron PySCF, whose whole core relaxes, by 0.03 eV for O (2%; 8 molecules; 0.05 eV in the final-state part alone), 0.05 eV for C (1%; 10 molecules; 0.03 eV in the final-state part alone), 0.04 eV for Ga (2%; 4 molecules; 0.29 eV in the final-state part alone) and 0.07 eV for As (3%; 3 molecules; 0.03 eV in the final-state part alone). In tests on a few insulators and semiconductors, a line moved by 0.03 eV on average and 0.16 at most with the holes twice as far apart, at the same coverage (21 holes, in PBEsol); by 0.03 eV on average and 0.10 at most with a thicker slab (9 holes, in PBEsol); by 0.01 eV on average and 0.08 at most with a finer k-mesh (15 holes, in PBEsol); by 0.03 eV on average and 0.13 at most with a cutoff of 600 eV and exact projectors (9 holes, in r²SCAN). Between our thin slabs of one compound, the distance of the substrate's own lines from each other varies by up to about 0.4 eV (0.7 in SrTiO₃). No shift of a surface species from a free molecule was checked against measurements, and such a one also has the error of the face's vacuum level. The lines are for this coverage, and include the field of the species in the other cells. In three PBEsol tests outside metals, a quarter of the coverage moved a line by 0.14 to 0.37 eV, or 14 to 27% of the species' change to the vacuum level. A line also depends on its structure: bonds 0.02 Å shorter moved one molecule's Hf 4f by 0.22 eV.", "substrate": {"about": "Its own lines are of a hole on one atom near the clean slab's middle, which is only 4 Å under its outermost atoms, moved by their initial-state shifts to the mean of that element's atoms there.", "binding_energy_eV": {"Ga 2p3/2": {"r²SCAN": 1121.82, "HSE06": 1121.84, "PBEsol": 1121.66}, "As 3d5/2": {"r²SCAN": 45.7, "HSE06": 45.74, "PBEsol": 45.76}}, "electronic_permittivity_in_the_slab's_middle_in_r²SCAN": 12.2, "change_of_the_vacuum_level_from_the_clean_face's_in_r²SCAN_eV": -0.54}, "lines": [{"line": "O 1s", "atom": "O1", "which_is": "O in MeOH, bonded to H and C, and to Ga of the surface", "atoms_like_it_with_itself": 1, "bond_lengths_ang": {"H": [0.98], "C": [1.44], "surface Ga": [2.09]}, "height_over_the_clean_face's_outermost_heavy_atom_ang": 1.0, "binding_energy_eV": {"r²SCAN": 538.57, "HSE06": 538.56, "PBEsol": 538.52}, "shifts": [{"from": "free MeOH's O bonded to H and C", "eV": {"r²SCAN": -0.53, "HSE06": -0.54, "PBEsol": -0.66}, "initial-state_part_in_r²SCAN_eV": 2.39, "final-state_part_in_r²SCAN_eV": -2.92}], "in_r²SCAN": {"bader_charge_without_and_with_the_hole_e": [-1.25, -0.81], "species'_gain_of_bader_electrons_with_the_hole": 0.28, "correction_for_the_hole's_images_already_included_eV": 2.3}}, {"line": "C 1s", "atom": "C2", "which_is": "C in MeOH, bonded to 3 H and O", "atoms_like_it_with_itself": 1, "bond_lengths_ang": {"H": [1.09, 1.09, 1.09], "O": [1.44]}, "height_over_the_clean_face's_outermost_heavy_atom_ang": 2.4, "doubt": "Its energy was slow to settle, probably as electrons drifted into a level that the hole pulls down. So every functional's value may include some or all of that transfer, and a measured line may be split, or lie higher. ", "binding_energy_eV": {"r²SCAN": 291.97, "HSE06": 292.01, "PBEsol": 291.81}, "shifts": [{"from": "free MeOH's C bonded to 3 H and O", "eV": {"r²SCAN": -0.53, "HSE06": -0.51, "PBEsol": -0.67}, "initial-state_part_in_r²SCAN_eV": 1.41, "final-state_part_in_r²SCAN_eV": -1.94}], "in_r²SCAN": {"bader_charge_without_and_with_the_hole_e": [0.37, -0.61], "species'_gain_of_bader_electrons_with_the_hole": 0.21, "correction_for_the_hole's_images_already_included_eV": 2.56}}, {"line": "Ga 2p3/2", "atom": "Ga3", "which_is": "surface Ga bonded to 3 As, and to O of the species", "atoms_like_it_with_itself": 1, "bond_lengths_ang": {"As": [2.43, 2.45, 2.45], "species O": [2.09]}, "height_over_the_clean_face's_outermost_heavy_atom_ang": -0.5, "binding_energy_eV": {"r²SCAN": 1122.01, "HSE06": 1122.04, "PBEsol": 1121.83}, "shifts": [{"from": "the substrate's own line", "eV": {"r²SCAN": 0.19, "HSE06": 0.2, "PBEsol": 0.17}, "initial-state_part_in_r²SCAN_eV": -0.17, "final-state_part_in_r²SCAN_eV": 0.36}], "in_r²SCAN": {"bader_charge_without_and_with_the_hole_e": [0.85, 0.81], "correction_for_the_hole's_images_already_included_eV": 2.07}}], "agreement_of_the_functionals": {"shifts_whose_sign_they_agree_on": 3, "shifts_whose_sign_they_disagree_on": 0, "their_mean_span": "0.10 eV, or 25% of the shifts' mean size"}, "clean_face's_top_atoms'_binding_energies_in_r²SCAN_eV": ["Ga bonded to 3 As, 0.7 Å deep: 1122.11"], "structure": {"about": "In Å, with z along the outward normal. The atoms with lines are numbered, and the rest of the species and the slab's nearest atoms follow.", "cell_ang": [[11.98, 0.0, 0.0], [0.0, 11.295, 0.0], [0.0, 0.0, 22.0]], "atoms": ["O1 0.00 0.00 0.00", "C2 0.25 0.38 1.37", "Ga3 -0.10 1.43 -1.51", "H -0.44 1.20 1.59", "H 0.03 -0.47 2.02", "H 1.28 0.72 1.50", "H 0.57 -0.76 -0.24", "As -0.13 -0.21 -3.30", "As 1.87 2.79 -1.03", "As -2.10 2.76 -1.00", "As 1.83 -2.85 -1.07", "Ga 1.85 -1.64 -3.23", "As -2.15 -2.85 -1.03"]}, "run_times": ["the ground state of a slab in VASP, in PBEsol and then r²SCAN, with its answer to a field (66 atoms): 655 s on 16 vCPUs (AMD EPYC).", "the ground state of a slab in VASP, in PBEsol and then r²SCAN and then HSE06 (66 atoms): 625 s on 16 vCPUs (AMD EPYC).", "a core hole of a slab in VASP, in PBEsol and then r²SCAN, 3 runs (66 atoms): 336 to 355 s each on 16 vCPUs (AMD EPYC).", "a core hole of a slab in VASP, in PBEsol and then r²SCAN and then HSE06, 3 runs (66 atoms): 807 to 862 s each on 16 vCPUs (Intel Xeon)."]}